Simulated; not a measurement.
{"formula": "C10H10N2O2", "space_group": "P2_1/c", "property": "relaxed structure and formation energy", "method": {"name": "r²SCAN+rVV10", "program": "dft", "known_error": "On molecular and organic crystals with hydrogen in our tests, none with a Hubbard U, it put 14 formation energies 0.1 eV per atom below their measured enthalpies, and made volumes 5% too small, on average. Its competing phases and elements may have used any of our builds. Put on one zero, their energies agreed within 0.13 meV per atom in nine of ten, but about one magnetic run in fifty ended in another state."}, "notes": ["The hull is built from a list of measured and predicted phases of these elements, in the same method. Most of those were relaxed by a learned potential and then loosely by DFT, which in a few left the potential's cell as it was.", "The formation energy leaves out zero-point energy, which matters with so much hydrogen.", "The cohesive energy is relative to free atoms, and not to free molecules.", "An organic compound can lie far above the hull and still keep, since its bonds change only over high barriers.", "The groups are judged by their atoms' distances, and leave out bonds to metals.", "A label such as C1 counts that element's sites, in the structure's order.", "The formation energy is relative to graphite, H₂ molecules, O₂ molecules and N₂ molecules."], "caution": "Some of these results are doubtful; see the notes after them.", "structure": {"cell": {"a": 8.679, "b": 7.658, "c": 6.788, "beta": 89.71}, "sites": [["C", "4e", 0.0578, 0.1584, 0.0367], ["C", "4e", 0.1302, 0.008, 0.1032], ["C", "4e", 0.351, 0.5246, 0.0757], ["C", "4e", 0.4134, 0.6433, 0.9407], ["C", "4e", 0.4389, 0.1185, 0.6344], ["H", "4e", 0.1039, 0.2126, 0.5674], ["H", "4e", 0.1618, 0.6586, 0.1172], ["H", "4e", 0.2367, 0.0139, 0.1861], ["H", "4e", 0.3463, 0.7553, 0.894], ["H", "4e", 0.3922, 0.209, 0.7423], ["O", "4e", 0.2068, 0.5422, 0.1521], ["N", "4e", 0.0723, 0.6496, 0.5664]], "relaxed_in": "r²SCAN+rVV10", "before_relaxation": {"source": "a measured one from the Crystallography Open Database", "space_group": "P2_1/c", "cell": {"a": 8.901, "b": 7.666, "c": 6.984, "beta": 90.09}, "sites": [["C", "4e", 0.0547, 0.1575, 0.0385], ["C", "4e", 0.1272, 0.0078, 0.0975], ["C", "4e", 0.3555, 0.5234, 0.0737], ["C", "4e", 0.4134, 0.6402, 0.9407], ["C", "4e", 0.4429, 0.1166, 0.6331], ["H", "4e", 0.0971, 0.2321, 0.5688], ["H", "4e", 0.17, 0.642, 0.117], ["H", "4e", 0.2185, 0.018, 0.1671], ["H", "4e", 0.3544, 0.7366, 0.8998], ["H", "4e", 0.4043, 0.1967, 0.7245], ["O", "4e", 0.2145, 0.5396, 0.1497], ["N", "4e", 0.0731, 0.6507, 0.5599]]}}, "values": {"formation_energy_eV_per_atom": -0.164, "energy_above_hull_meV_per_atom": 230, "cohesive_energy_eV_per_atom": 4.99, "band_gap_eV": 1.95, "gap_is_direct": true, "least_direct_gap_eV": 1.95, "density_g_per_cm3": 1.4, "volume_Å3_per_atom": 9.4, "magnetic_order": "none", "covalent_groups_of_non_metals_per_formula_unit": {"C4H4N2": 1, "C6H6O2": 1}, "dimensions_of_bonding": 0, "is_polar": false, "nearest_neighbours_Å": {"H–O": 1.0, "C–H": 1.08, "C–N": 1.33, "C–O": 1.36}, "neighbours": {"C1 and C2": "1 H at 1.09 Å, 1 N at 1.33 Å and 1 C at 1.39 Å (N–C–C 121°)", "C3": "1 O at 1.36 Å and 2 C at 1.39 and 1.40 Å", "C4 and C5": "1 H at 1.08 to 1.09 Å and 2 C at 1.39 to 1.40 Å (C–C–C 120°)", "H1, H3, H4 and H5": "1 C at 1.08 to 1.09 Å", "H2": "1 O at 1.00 Å, facing 1 N at 1.70 Å (O–H···N 175°)", "O": "1 H at 1.00 Å and 1 C at 1.36 Å", "N": "2 C at 1.33 Å (118° apart)"}, "lowest_mixture_of_other_formulas": [{"formula": "NH3·H2O", "space_group": "Pbca", "share_of_atoms": 0.583, "formation_energy_eV_per_atom": -0.675}, {"formula": "C", "share_of_atoms": 0.417}], "energy_above_that_mixture_meV_per_atom": 230}, "measured": ["Measured at 150 K: a = 8.901 Å, b = 7.666 Å, c = 6.984 Å and β = 90.09° (Oswald et al., Acta Crystallographica B, 2005; COD 2100228). The relaxed volume is 5.3% smaller. In the measured cell, the relaxed fractional coordinates put every atom but H within 0.08 Å of its measured place, and every H within 0.22 Å. A measured place of H is often rough, above all where it was found with X-rays, which hardly see H and put it too near the atom that it is bonded to.", "Measured: volume 9.60 Å³/atom (98 K, diffraction)."], "notes_on_the_results": {"notes": ["DFT reaches this structure both by itself and after a learned potential has taken the relaxation's first steps. No distortion of lower symmetry was looked for, except any that an order of spins or orbitals brings, so the crystal may be unstable against one.", "Its volume ends 5% smaller than in the measured structure from which it began. The calculation leaves out thermal and zero-point expansion.", "The strongest bonds, judged by their lengths, form separate C₆H₆O₂ and C₄H₄N₂ groups, and the shortest contact between those is H–N at 1.70 Å. Between atoms other than H it is O–N at 2.70 Å.", "Another structure of this formula, in space group P2_12_12_1, made of separate C₅H₅ON molecules, lies 56 meV per atom below the crystal. That structure has a formation energy of −0.220 eV per atom and 8.7 Å³ per atom, and is listed with 48 atoms in its primitive cell. On its own mesh of k-points, that structure's gap is 3.3 eV in r²SCAN+rVV10.", "No moments survive from a start with parallel spins.", "The band gap is direct, at the zone-boundary point k = (0.5, 0.5, 0.5). Here k is in the reciprocal axes of the conventional cell.", "In our tests on crystals of molecules, so narrow a gap in r²SCAN+rVV10 was typically 25 to 40% narrower than HSE06's, which may itself be too narrow."]}, "run_times": {"relaxation_and_ground_state": ["The learned potential PET-MAD, first guess at the structure, which DFT may not use (48 atoms): 20 s on 4 vCPUs (Intel Xeon).", "r²SCAN+rVV10 single point, 2 runs (48 atoms, 24 k-points, spin-polarised): 6 to 10 s each on 16 vCPUs (AMD EPYC).", "r²SCAN+rVV10 relaxation, 4 runs (48 atoms): from 9 s (24 k-points, 2 steps) to 22 s (24 k-points, 12 steps) on 16 vCPUs (AMD EPYC), summing to 61 s.", "r²SCAN+rVV10 single point with band energies, 3 runs (48 atoms, 24 k-points): from 6 s (bands at 33 k-points) to 14 s (bands at 71 k-points) on 16 vCPUs (AMD EPYC), summing to 28 s.", "Together these used 29 vCPU-minutes."]}}